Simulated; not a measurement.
{"formula": "Ba3SiN3", "space_group": "Cmce", "property": "electric field gradients and quadrupole couplings", "method": {"name": "r²SCAN+rVV10", "program": "dft", "known_error": "In our tests on 74 crystals, 83 quadrupole couplings of various elements lay typically 10% from the measured ones, and within 25% four times in five, though small ones can be far off."}, "notes": ["The gradients are for atoms at rest. Vzz is the tensor's principal value of largest size. A coupling is the size of eQVzz/h, for the isotope's tabulated quadrupole moment Q (Stone, IAEA, INDC(NDS)-0833, 2021). A site's number counts its element's sites in the structure's order."], "caution": "Some of these results are doubtful; see the notes after them.", "structure": {"cell": {"a": 23.003, "b": 6.605, "c": 9.42}, "sites": [["Ba", "8f", 0, 0.0837, 0.1715], ["Ba", "16g", 0.1496, 0.2406, 0.355], ["Si", "8d", 0.4473, 0, 0], ["N", "8f", 0, 0.1783, 0.4392], ["N", "16g", 0.0951, 0.1053, 0.6355]], "relaxed_in": "r²SCAN+rVV10", "starting_structure": "a calculated one from the Alexandria database"}, "values": {"sites": {"Ba1": {"Vzz_1e21_V_per_m2": -13.9, "asymmetry": 0.71, "isotope": "137Ba", "quadrupole_coupling_size_MHz": 79.1, "highest_NQR_line_MHz": 42.8}, "Ba2": {"Vzz_1e21_V_per_m2": 19.3, "asymmetry": 0.56, "isotope": "137Ba", "quadrupole_coupling_size_MHz": 110, "highest_NQR_line_MHz": 57.8}, "Si": {"Vzz_1e21_V_per_m2": 2.54, "asymmetry": 0.55}, "N1": {"Vzz_1e21_V_per_m2": -2.81, "asymmetry": 0.94, "Vzz_axis": "at 89° to its shortest bond (to Si)", "isotope": "14N", "quadrupole_coupling_size_MHz": 1.39, "highest_NQR_line_MHz": 1.37}, "N2": {"Vzz_1e21_V_per_m2": 1.51, "asymmetry": 0.63, "Vzz_axis": "at 79° to its shortest bond (to Si)", "isotope": "14N", "quadrupole_coupling_size_MHz": 0.745, "highest_NQR_line_MHz": 0.676}}}, "ground_state": {"method": "r²SCAN+rVV10", "program": "dft", "energy_above_hull_meV_per_atom": 73, "magnetic_order": "none"}, "notes_on_the_results": {"notes": ["By Löwdin's projections, N1's p orbital along the axis of Vzz holds 1.54 electrons, and the two across it 1.44 each on average; N2's p orbital along the axis of Vzz holds 1.43 electrons, and the two across it 1.44 each on average. These counts move charge from anions to cations, so they compare only between sites with like neighbours, and to about 0.03 electron. In our tests an imbalance of under 0.2 electron followed the gradient poorly.", "At Ba1, Ba2 and Si, a coarser mesh of k-points may change the gradient by up to a quarter, or by 0.04 × 10²¹ V/m² where it is small.", "Where the asymmetry is near 1, Vzz's sign and axis say little."]}, "run_times": {"this_property": ["r²SCAN+rVV10 single point with electric field gradients, 2 runs (28 atoms): 18 s (80 k-points) and 33 s (160 k-points) on 16 vCPUs (AMD EPYC).", "r²SCAN+rVV10 single point (28 atoms, 144 k-points): 35 s on 16 vCPUs (AMD EPYC).", "Together these used 23 vCPU-minutes."]}}